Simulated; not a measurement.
{"formula": "Rb3TlTe4", "space_group": "Immm", "property": "effective masses", "method": {"name": "r²SCAN+rVV10 without spin–orbit coupling or phonons, as the bare bands' conductivity masses, averaged over each edge's carriers at 300 K", "program": "The DFT code and BoltzTraP2 26.3.1"}, "notes": ["A carrier's mass is the harmonic mean over directions.", "The distance to the next band is the least at one k-point, among the states within 0.1 eV of the edge.", "Spin–orbit coupling on its heavy atoms can change the masses markedly.", "Coordinates of k are in the reciprocal axes of the conventional cell.", "The remaining notes are on the crystal's structure and ground state.", "The ground state's two gaps alone don't show whether spin–orbit coupling has inverted the bands.", "With spin–orbit coupling a gap in r²SCAN+rVV10 is usually too narrow, unless the bands are inverted, so it needn't be nearer the real one than the gap without."], "caution": "Some of these results are doubtful; see the notes after them.", "structure": {"cell": {"a": 5.273, "b": 6.995, "c": 19.716}, "sites": [["Rb", "2a", 0, 0, 0], ["Rb", "4j", 0.5, 0, 0.2986], ["Tl", "2c", 0.5, 0.5, 0], ["Te", "8l", 0, 0.3004, 0.3758]], "relaxed_in": "r²SCAN+rVV10", "starting_structure": "a calculated one from the Alexandria database"}, "values": {"electron_mass_mₑ": 0.36, "electron_masses_by_direction_mₑ": {"along b": 0.13, "along a": 2.1, "along c": 27}, "electron_density_of_states_mass_mₑ": 1.4, "effective_density_of_conduction_states_at_300_K_per_cm3": 4.3e+19, "conduction_bottom_at": "zone-boundary point k = (0, 0.5, 0.5)", "distance_to_the_next_conduction_band_eV": 1.3, "hole_mass_mₑ": 1.7, "hole_masses_by_direction_mₑ": {"along b": 0.84, "along a": 2.1, "along c": 7.0}, "hole_density_of_states_mass_mₑ": 3.1, "effective_density_of_valence_states_at_300_K_per_cm3": 1.4e+20, "valence_top_at": "Γ", "distance_to_the_next_valence_band_eV": 0.01}, "ground_state": {"method": "r²SCAN+rVV10", "program": "dft", "energy_above_hull_meV_per_atom": 93, "magnetic_order": "none"}, "notes_on_the_results": {"notes": ["HSE06 puts the valence top near k = (0.45, 0.41, 0.97), so the holes' masses may differ from these.", "Spin–orbit coupling may invert these bands, which would make these masses false.", "With spin–orbit coupling the valence top is at the zone-boundary point k = (0, 0, 1), so the holes' masses may differ from these.", "The gap of these bands, 0.23 eV, is well under HSE06's with spin–orbit coupling, 0.42, so a light band's mass is probably too light.", "The remaining notes are on the crystal's structure and ground state.", "In r²SCAN+rVV10, a gap as narrow as this crystal's is often half the real one, or less."], "on_the_method": {"known_error": "These bands' gap is far from HSE06's, which our tests don't cover, and a light band's mass can then be off by a factor of two or more."}}, "run_times": {"this_property": ["r²SCAN+rVV10 single point with band energies, 6 runs (8 atoms, 72 k-points): from 7 s (bands at 40 k-points) to 19 s (bands at 320 k-points) on 16 vCPUs (Intel Xeon), summing to 85 s.", "BoltzTraP2, band interpolation and Boltzmann transport (8 atoms, 5 bands, 773 irreducible k-points): 28 s on 4 vCPUs (AMD EPYC).", "Together these used 25 vCPU-minutes."]}}